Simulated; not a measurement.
{"formula": "Lu2Si2O7", "space_group": "P2_1/c", "property": "Bader charges", "method": {"name": "r²SCAN, with Bader's analysis of the density", "program": "our DFT code", "known_error": "In our tests on over 100 crystals, our DFT code's and VASP's mean charges of an element differed by 0.01 e in the median, and by about 0.3 e at most, in perchlorates, where our DFT code's match a calculation with all the electrons."}, "notes": ["Sites are numbered by element in the order of the structure's list, and are given only where an element's atoms differ by 0.05 e or more.", "A Bader charge is not an oxidation state: in a salt it's usually smaller, and in an alloy it also counts how the atoms share the space.", "Our own script averages the atoms' charges, and gives any maximum of the density on a bond between two like atoms of a non-metal or metalloid to those atoms.", "The remaining notes are on the crystal's structure and ground state.", "The gap in r²SCAN is typically 20 to 30% too narrow, by our tests."], "values": {"mean_charges_e": {"Lu": 2.27, "Si": 3.33, "O": -1.6}, "charges_of_unlike_sites_e": {"O1": -1.71, "O2": -1.58, "O3": -1.59, "O4": -1.58}, "mean_basin_volumes_Å3": {"Lu": 12.3, "Si": 2.7, "O": 15.2}}, "structure": {"cell": {"a": 4.703, "b": 10.629, "c": 5.492, "beta": 96.25}, "sites": [["Lu", "4e", 0.3912, 0.1512, 0.5925], ["Si", "4e", 0.1396, 0.613, 0.3534], ["O", "2a", 0, 0, 0], ["O", "4e", 0.1198, 0.2045, 0.2567], ["O", "4e", 0.2958, 0.5504, 0.1301], ["O", "4e", 0.3779, 0.684, 0.5412]], "relaxed_in": "r²SCAN", "starting_structure": "a calculated one from the Open Quantum Materials Database"}, "ground_state": {"method": "r²SCAN", "program": "our DFT code", "energy_above_hull_meV_per_atom": 0, "magnetic_order": "none"}, "run_times": {"this_property": ["Our DFT code, r²SCAN single point with Bader charges (22 atoms, 144 k-points): 13 s on 16 vCPUs (AMD EPYC)."]}}